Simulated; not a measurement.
{"formula": "LaCoPdSi2", "space_group": "I-4m2", "property": "Bader charges", "method": {"name": "r²SCAN, with Bader's analysis of the density", "program": "our DFT code", "known_error": "In our tests on over 100 crystals, our DFT code's and VASP's mean charges of an element differed by 0.01 e in the median, and by about 0.3 e at most, in perchlorates, where our DFT code's match a calculation with all the electrons."}, "notes": ["A Bader charge is not an oxidation state: in a salt it's usually smaller, and in an alloy it also counts how the atoms share the space.", "Our own script averages the atoms' charges, and gives any maximum of the density on a bond between two like atoms of a non-metal or metalloid to those atoms.", "Electrons between the atoms, as in an electride, count as an atom's unless the density has a maximum there.", "The remaining notes are on the crystal's structure and ground state.", "r²SCAN puts the magnetic metals Cr, Fe and Co too low in energy beside many of their compounds, so one that has been made can seem unstable, most of all where that element is among its competing phases.", "r²SCAN can give a metal moments that are too large, or that the real one lacks, and can choose the wrong order."], "caution": "The crystal's structure or ground state is in some doubt; see the notes after the results.", "values": {"mean_charges_e": {"La": 1.54, "Co": -0.17, "Pd": -0.98, "Si": -0.2}, "mean_basin_volumes_Å3": {"La": 20.3, "Co": 14.2, "Pd": 19.2, "Si": 16.7}}, "structure": {"cell": {"a": 4.182, "c": 9.97}, "sites": [["La", "2a", 0, 0, 0], ["Co", "2c", 0, 0.5, 0.25], ["Pd", "2d", 0, 0.5, 0.75], ["Si", "4e", 0, 0, 0.3726]], "relaxed_in": "r²SCAN", "starting_structure": "a calculated one from the Open Quantum Materials Database"}, "ground_state": {"method": "r²SCAN", "program": "our DFT code", "energy_above_hull_meV_per_atom": 15, "magnetic_order": "antiferromagnetic", "kind_of_order_is_decided_in_this_method": false}, "notes_on_the_results": {"notes": ["The remaining notes are on the crystal's structure and ground state.", "The magnetic order is undecided, since the lowest states are too close to rank with confidence."]}, "run_times": {"this_property": ["Our DFT code, r²SCAN single point with Bader charges (10 atoms, 576 k-points, spin-polarised): 71 s on 16 vCPUs (AMD EPYC)."]}}